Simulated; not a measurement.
{"formula": "Ag4SO4", "space_group": "I-42m", "property": "Bader charges", "method": {"name": "r²SCAN, with Bader's analysis of the density", "program": "our DFT code", "known_error": "In our tests on over 100 crystals, our DFT code's and VASP's mean charges of an element differed by 0.01 e in the median, and by about 0.3 e at most, in perchlorates, where our DFT code's match a calculation with all the electrons."}, "notes": ["A Bader charge is not an oxidation state: in a salt it's usually smaller, and in an alloy it also counts how the atoms share the space.", "Our own script averages the atoms' charges, and gives any maximum of the density on a bond between two like atoms of a non-metal or metalloid to those atoms.", "Electrons between the atoms, as in an electride, count as an atom's unless the density has a maximum there.", "The remaining notes are on the crystal's structure and ground state.", "r²SCAN puts Cu's and Ag's filled d levels too high, so such a compound's gap is typically 0.8 to 1.5 eV too narrow, and can close."], "structure": {"cell": {"a": 8.195, "c": 4.136}, "sites": [["Ag", "8f", 0.334, 0, 0], ["S", "2b", 0, 0, 0.5], ["O", "8i", 0.1064, 0.1064, 0.2992]], "relaxed_in": "r²SCAN", "starting_structure": "a calculated one, made by putting other elements into a structure from the Materials Project or the Crystallography Open Database and relaxing it with the learned potential PET-OMat"}, "values": {"mean_charges_e": {"Ag": 0.38, "S": 4.03, "O": -1.39}, "mean_basin_volumes_Å3": {"Ag": 20.0, "S": 3.6, "O": 13.8}}, "ground_state": {"method": "r²SCAN", "program": "our DFT code", "energy_above_hull_meV_per_atom": 78, "magnetic_order": "none"}, "run_times": {"this_property": ["Our DFT code, r²SCAN single point with Bader charges (9 atoms, 648 k-points): 33 s on 4 vCPUs (AMD EPYC)."]}}